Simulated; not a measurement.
{"formula": "Ta2VO6", "space_group": "P4_2/mnm", "property": "magnetic ground state among collinear orders", "method": {"name": "r²SCAN+U (U = 1 eV on V)", "program": "dft", "known_error": "On oxides and halides with a U in our tests, it told rightly whether a magnet has a net moment or is an antiferromagnet in 158 of 184, missed measured ordered moments by 0.3 μB on average, and gave an order to 10 of 11 that really have none."}, "notes": ["The moments are spins alone, and a site's is that within a sphere whose radius is about 0.4 of its atom's shortest bond.", "The values with spin–orbit coupling rest on a further run, with no atom moved and the spins started along c. All the others leave it out.", "In our tests on oxides, the gap in r²SCAN with a U missed measured ones by 0.5 eV on average, and was about as often too wide as too narrow."], "caution": "Some of these results are doubtful; see the notes after them.", "values": {"magnetic_order": "antiferromagnetic", "kind_of_order_is_decided_in_this_method": true, "net_moment_μB_per_formula_unit": 0.0, "site_moments_μB": {"V": [2.15, -2.15]}, "with_spin_orbit": {"sizes_of_spin_moments_μB": {"V": 2.15}}, "without_it_on_the_same_k_points": {"sizes_of_spin_moments_μB": {"V": 2.15}}, "list_of_orders": [{"order": "the ground state's order (spins opposed in half of the V–V pairs at 4.78 Å and half at 5.69 Å)", "energy_meV_per_magnetic_atom": -9.6}, {"order": "spins opposed in none of the V–V pairs at 4.78 Å and all at 5.69 Å", "energy_meV_per_magnetic_atom": -2.8}, {"order": "spins opposed in none of the V–V pairs at 4.78 Å and half at 5.69 Å", "energy_meV_per_magnetic_atom": -1.7}, {"order": "spins opposed in all of the V–V pairs at 4.78 Å and half at 5.69 Å", "energy_meV_per_magnetic_atom": -0.4}, {"order": "parallel spins", "energy_meV_per_magnetic_atom": 0}]}, "structure": {"cell": {"a": 4.778, "c": 9.149}, "sites": [["Ta", "4e", 0, 0, 0.3306], ["V", "2a", 0, 0, 0], ["O", "4f", 0.313, 0.313, 0], ["O", "8j", 0.2951, 0.2951, 0.3233]], "relaxed_in": "r²SCAN+U (U = 1 eV on V)", "starting_structure": "a measured one from the Crystallography Open Database"}, "measured": ["The measured magnetic order is antiferromagnetic, k = (1/2, 0, 1/2), at low temperature (quoted by Saes et al., Journal of Solid State Chemistry, 1998).", "A real order can be non-collinear, or repeat over a longer distance than any of the few arrangements that are calculated."], "ground_state": {"method": "r²SCAN+U", "program": "dft", "energy_above_hull_meV_per_atom": 0}, "notes_on_the_results": {"notes": ["By their coarse meshes of k-points, the list's energies can be several meV off.", "Its volume ends 5% larger than in the measured structure from which it began, which is beyond the usual error.", "The lowest calculated mixture of competing phases rests on the fitted energy of V, with which that metal's compounds are usually off by 0.1 eV for each of its atoms, and seldom by over 0.3. Alloys and other metal-rich compounds of V are left out in r²SCAN+U, and one of them might lower the mixture.", "Spins are opposed in half of the V–V pairs at 4.78 Å and in half at 5.69 Å. The spins form (100) layers 2.4 Å apart, two up and two down.", "This is the lowest state found from six collinear starts. The list's distances and energies, per V, are from rougher runs with fewer k-points, on the structure relaxed from parallel spins. With the full k-points, and relaxed only where that promised a gain, this state lies 9.6 meV per V below parallel spins. The list leaves out the state without moments, which lies at +2240."]}}